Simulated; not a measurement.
{"formula": "NaNpSe2", "space_group": "R-3m", "property": "electric field gradients and quadrupole couplings", "method": {"name": "r²SCAN+rVV10", "program": "dft", "known_error": "In our tests on 74 crystals, none a known magnet or with a U, 83 quadrupole couplings lay typically 10% from the measured ones, but small ones can be far off, and in four salts with nearly degenerate d orbitals Fe's Mössbauer splittings were mostly 1.6 to 3 times too large."}, "notes": ["The gradients are for atoms at rest. Vzz is the tensor's principal value of largest size. A coupling is the size of eQVzz/h, for the isotope's tabulated quadrupole moment Q (Stone, IAEA, INDC(NDS)-0833, 2021).", "Spin–orbit coupling is left out, which can move the gradients at and beside Np. In our tests it moved some heavy elements' by next to nothing, and Bi's in Bi₂Se₃ by over half.", "The gradients are those of the magnetic state, whose order, uneven filling of the orbitals or slight distortion can give a site a gradient or an asymmetry that the structure's symmetry forbids. Where it makes a site's atoms differ, the largest is given. An NQR line leaves out the hyperfine field of that order, which would split it.", "The remaining notes are on the crystal's structure and ground state.", "A partly filled 5f shell has several states in r²SCAN, and a calculation can end in one that is up to 0.1 eV per atom above the lowest, with another gap and another ranking of the magnetic orders.", "The ground state's moments on neptunium are the spins alone, without the orbital moments that spin–orbit coupling brings. The real moments on neptunium, and their order, may be quite different, or they may vanish.", "r²SCAN puts the filled 5f levels of neptunium too high and the empty ones too low, so the real gap may be much wider than r²SCAN's.", "The ground state's two gaps alone don't show whether spin–orbit coupling has inverted the bands.", "With spin–orbit coupling a gap in r²SCAN+rVV10 is usually too narrow, unless the bands are inverted, so it needn't be nearer the real one than the gap without.", "r²SCAN+rVV10 can choose the wrong magnetic order, or give one to a crystal that really has none."], "caution": "The crystal's structure or ground state is in some doubt; see the notes after the results.", "values": {"sites": {"Na": {"Vzz_1e21_V_per_m2": -0.032, "asymmetry": 0.3, "Vzz_axis": "along c", "isotope": "23Na", "quadrupole_coupling_size_MHz": 0.079, "highest_NQR_line_MHz": 0.04}, "Np": {"Vzz_1e21_V_per_m2": null}, "Se": {"Vzz_1e21_V_per_m2": -0.5, "asymmetry": 0.06}}}, "structure": {"cell": {"a": 4.235, "c": 20.599}, "sites": [["Na", "3a", 0, 0, 0], ["Np", "3b", 0, 0, 0.5], ["Se", "6c", 0, 0, 0.2464]], "relaxed_in": "r²SCAN+rVV10", "starting_structure": "a calculated one from the Alexandria database"}, "ground_state": {"method": "r²SCAN+rVV10", "program": "dft", "energy_above_hull_meV_per_atom": 0, "magnetic_order": "ferromagnetic", "kind_of_order_is_decided_in_this_method": false}, "notes_on_the_results": {"notes": ["In 10²¹ V/m², Vzz comes out as +7.03 (asymmetry 0.68) at Np. That isn't given as a value, since the f shell may be partly filled, and this calculation can't be relied on for which of its orbitals are filled.", "The remaining notes are on the crystal's structure and ground state.", "The magnetic order is undecided, since the lowest states are too close to rank with confidence."]}, "run_times": {"this_property": ["r²SCAN+rVV10 single point with electric field gradients (4 atoms, 375 k-points, spin-polarised): 3.6 min on 4 vCPUs (Intel Xeon)."]}}